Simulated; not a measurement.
{"formula": "Ag2PdO2", "space_group": "Immm", "property": "point defect", "of": {"defect": "O vacancy"}, "method": {"name": "DD-RSH-CAM supercell at one k-point, with the atoms held where r²SCAN left them after a search in PBEsol, and corrected for its size", "program": "VASP 6.6.1, with our DFT code for the band gap and the permittivities, and pydefect 0.10.1 for the correction", "known_error": "Seven anion vacancies' levels were 0.2 eV from measured ones on average."}, "notes": ["Charges from +2 to −2 were calculated, in a supercell of 60 atoms whose images lie 9.6 Å apart. There, at one mean-value k-point, away from Γ, VASP relaxed ten defect structures with PBEsol, and then, with r²SCAN, the best at each charge that the defect held. A relaxation stops, often at its first step in the second functional, once it is predicted to gain under 4 meV more in the first or 8 meV in the second, and that gain is counted. One that runs out of steps may have up to 50 meV left. The size correction (after Kumagai and Oba) uses a static permittivity of 11 to 40 by axis.", "VASP then ran DD-RSH-CAM on three of the defect's structures and on the perfect cell, with the atoms held. Those are the states that were stable in r²SCAN or might become so, and the hybrid hasn't tested any other charge. The valence-band top is the perfect cell's highest level, moved by r²SCAN's step from its k-point to the true top, and the gap of 1.2 eV is DD-RSH-CAM's by our DFT code. DD-RSH-CAM's share of exact exchange falls from 100% at short range to 10% at long range, which is the inverse of the crystal's electronic permittivity, and is half way between at 0.3 Å. Where a band edge is made of d levels whose shell isn't full, DD-RSH-CAM's gap can be far too wide: by 1 to 3 eV in the monoxides from MnO to NiO (Liu et al., 2020, J. Phys.: Condens. Matter 32, 015502). In our tests it is 0.7 eV too wide in TiO₂, whose shell is empty, and in LiCoO₂, whose cobalt has no moment, it is 6.5 eV where HSE06 gives 4.2.", "The remaining notes are on the crystal's structure and ground state.", "r²SCAN puts Cu's and Ag's filled d levels too high, so such a compound's gap is typically 0.8 to 1.5 eV too narrow, and can close."], "caution": "Some of these results are doubtful; see the notes after them.", "values": {"host_band_gap_eV": 1.18, "stable_charges": [0], "transition_levels": []}, "structure": {"cell": {"a": 3.01, "b": 4.554, "c": 9.938}, "sites": [["Ag", "4i", 0, 0, 0.3576], ["Pd", "2a", 0, 0, 0], ["O", "4j", 0.5, 0, 0.1392]], "relaxed_in": "r²SCAN", "starting_structure": "a measured one from the Crystallography Open Database"}, "ground_state": {"method": "r²SCAN", "program": "our DFT code", "energy_above_hull_meV_per_atom": 33, "magnetic_order": "none"}, "notes_on_the_results": {"notes": ["The perfect crystal gains by a distortion that a defect or a carrier set off in another calculation, so it is probably unstable at 0 K, and these numbers are for the undistorted form.", "The defect is neutral at every Fermi level, with no level found in the gap. No positive state was found to be stable in the gap. No negative state was found to be stable in the gap (though the crossing (0/−1) lies only 0.17 eV inside the conduction band).", "Counting from the valence-band top, the study from r²SCAN's energies, in HSE06's gap of 1.1 eV, has no level in the gap.", "At a charge of 0, its 2 nearest Pd (at first 2.04 Å away) move about 0.05 Å inwards, and its 2 nearest Ag (at first 2.28 Å away) move about 0.35 Å inwards."]}, "run_times": {"this_property": ["Our DFT code, r²SCAN DFPT permittivity and Born charges with their ground state (5 atoms, 320 k-points, further k-points of its own for the field's response): 26 s on 16 vCPUs (AMD EPYC).", "Our DFT code, RPA@r²SCAN dielectric matrix at one q-point with its ground state (5 atoms, 9 k-points, 611 empty bands, 150 eV screening cutoff): 5 s on 4 vCPUs (AMD EPYC).", "Our DFT code, DD-RSH-CAM single point (5 atoms, 243 k-points): 42 s on 16 vCPUs (AMD EPYC).", "Our DFT code, DD-RSH-CAM's screened stand-in single point with band energies (5 atoms, 243 k-points, bands at 6 k-points): 73 s on 16 vCPUs (AMD EPYC).", "Our DFT code, r²SCAN single point, 2 runs (5 atoms): 4 s (135 k-points) and 8 s (512 k-points) on 4 vCPUs (AMD EPYC).", "Our DFT code, HSE06 single point with band energies (5 atoms, 243 k-points, bands at 6 k-points): 64 s on 16 vCPUs (Intel Xeon).", "Our DFT code, r²SCAN single point with band energies (5 atoms, 384 k-points, bands at 4 k-points): 7 s on 4 vCPUs (AMD EPYC).", "Our DFT code, r²SCAN DFPT Γ-point phonons, permittivity and Born charges with their ground state (5 atoms, 320 k-points, further k-points of its own for the field's response): 39 s on 16 vCPUs (AMD EPYC).", "Our DFT code, r²SCAN DFPT Γ-point phonons with their ground state (5 atoms, 1,296 k-points): 27 s on 16 vCPUs (AMD EPYC).", "pydefect, finite-size charge corrections, 12 runs: 2 to 3 s each on 4 vCPUs (AMD EPYC), summing to 33 s.", "Its runs, timed or not, include those on the perfect crystal, and the semilocal search for the defect's structures."]}}